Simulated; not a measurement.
{"formula": "Sc4AsS4", "space_group": "I4/m", "property": "electric field gradients and quadrupole couplings", "method": {"name": "r²SCAN", "program": "dft", "known_error": "In our tests on 74 crystals, 83 quadrupole couplings of various elements lay typically 10% from the measured ones, and within 25% four times in five, though small ones can be far off."}, "notes": ["The gradients are for atoms at rest. Vzz is the tensor's principal value of largest size. A coupling is the size of eQVzz/h, for the isotope's tabulated quadrupole moment Q (Stone, IAEA, INDC(NDS)-0833, 2021)."], "caution": "Some of these results are doubtful; see the notes after them.", "structure": {"cell": {"a": 8.352, "c": 5.219}, "sites": [["Sc", "8h", 0.1023, 0.2945, 0], ["As", "2a", 0, 0, 0], ["S", "8h", 0.1901, 0.6023, 0]], "relaxed_in": "r²SCAN", "starting_structure": "a calculated one from the Alexandria database"}, "values": {"sites": {"Sc": {"Vzz_1e21_V_per_m2": 1.05, "asymmetry": 0.56, "isotope": "45Sc", "quadrupole_coupling_size_MHz": 5.6, "highest_NQR_line_MHz": 1.16}, "As": {"Vzz_1e21_V_per_m2": 8.71, "asymmetry": 0.0, "Vzz_axis": "along c", "isotope": "75As", "quadrupole_coupling_size_MHz": 65.5, "highest_NQR_line_MHz": 32.7}, "S": {"Vzz_1e21_V_per_m2": -2.17, "asymmetry": 0.07, "isotope": "33S", "quadrupole_coupling_size_MHz": 3.64, "highest_NQR_line_MHz": 1.82}}}, "ground_state": {"method": "r²SCAN", "program": "dft", "energy_above_hull_meV_per_atom": 73, "magnetic_order": "none"}, "notes_on_the_results": {"notes": ["By Löwdin's projections, As's p orbital along the axis of Vzz holds 1.31 electrons, and the two across it 1.37 each on average. These counts move charge from anions to cations, so they compare only between sites with like neighbours, and to about 0.03 electron. In our tests an imbalance of under 0.2 electron followed the gradient poorly.", "At Sc and S, a coarser mesh of k-points may change the gradient by up to a quarter, or by 0.04 × 10²¹ V/m² where it is small."]}, "run_times": {"this_property": ["r²SCAN single point with electric field gradients, 2 runs (9 atoms): 10 s (1,215 k-points) and 17 s (2,592 k-points) on 16 vCPUs (AMD EPYC).", "r²SCAN single point (9 atoms, 500 k-points): 17 s on 4 vCPUs (AMD EPYC).", "Together these used 8.3 vCPU-minutes."]}}